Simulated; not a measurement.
{"series": "on Si(100)-(2×1), with one OH and one H on each dimer, and every OH on the same side of the row: InMe₃ loses one Me after another, the first as it arrives from the gas", "what_changes": "the number of ligands already lost", "about": "These values are gathered from the members' own records, and the series may have further members that aren't given here. A pair of members is compared in the methods that have both. The methods disagree on it if two put it in opposite orders, each by more than any stated margin, and it's otherwise too close to tell if one is within that margin. Signs are counted likewise. A percentage is null where the mean size is within the margin. Agreement between methods doesn't show that they're right.", "quantities": [{"quantity": "the barrier from the lowest earlier minimum on the surface to the saddle, in eV", "methods_and_checks": ["Plane-wave PAW DFT on slabs in VASP 6.6.1, with no zero-point terms. A learned potential proposed the structures, r²SCAN+rVV10 converged them, and any other method is a single point on those. This sort of step missed our check against measurements. Against 4 measured apparent activation energies, of silanes with silica's OH and of water with Al–CH₃, with zero-point terms added, r²SCAN+rVV10 was off by 0.27 eV on average (31% of their mean size), and too low in 2. On the same structures the error was 0.26 eV (30%) in HSE06-D3(BJ), 0.28 eV (33%) in rev-vdW-DF2, 0.48 eV (56%) in RPBE. Of 5 differences over 0.3 eV between those cases, r²SCAN+rVV10 had the right sign in 3, and was off by 0.45 eV (55%) on average. One reference was measured in supercritical CO₂, and one is our slope through two measured rates. No barrier of a metal precursor, or on a nitride, was checked. As a rough test of energies, one molecule's ligand exchanges in r²SCAN+rVV10 released this share of a whole cycle's measured heat, which includes the film's condensation: 72% for Al₂O₃. These checks, and any counts of repeated searches, are from calculations in our DFT code, another code. On our DFT code's structures for 81 cases, VASP's barriers and energies differed from that code's by a mean 0.016 eV in r²SCAN+rVV10 (1.4% of their mean size), by 0.009 eV or less in HSE06-D3(BJ) and RPBE (under 1%), and by 0.031 eV in rev-vdW-DF2 (3%). In the 38 quickest of 64 cases that were repeated whole, r²SCAN+rVV10's values differed by a median 0.013 eV (1%). But three of those searches ended with another path or site, and had values up to fourfold, or 1.5 eV, apart. RPBE has no dispersion term, so can put a state that dispersion binds, as it does a large adsorbed molecule, far too high. The methods' agreement is therefore also counted without it. A value “on a cluster” is a hybrid's on the slab, corrected to the named method on a cluster that is cut from it, and so isn't independent of that hybrid's."], "members": [{"member": "0", "r²SCAN+rVV10": 0.64, "CCSD(T) on a cluster": 0.8, "HSE06-D3(BJ)": 0.68, "rev-vdW-DF2": 0.58, "RPBE": 0.39, "ωB97M-V on a cluster": 0.79}, {"member": "1", "r²SCAN+rVV10": 1.09, "CCSD(T) on a cluster": 1.3, "HSE06-D3(BJ)": 1.16, "rev-vdW-DF2": 1.09, "RPBE": 1.14, "ωB97M-V on a cluster": 1.28}], "agreement": {"margin": 0.03, "all methods but CCSD(T) on a cluster and RPBE and ωB97M-V on a cluster": {"on_each_member's_sign": {"agree": 2, "disagree": 0}, "on_each_pair's_order": {"agree": 1, "disagree": 0}}, "all methods": {"on_each_member's_sign": {"agree": 2, "disagree": 0}, "on_each_pair's_order": {"agree": 1, "disagree": 0}}, "HSE06-D3(BJ) against r²SCAN+rVV10": {"on_each_member's_sign": {"agree": 2, "disagree": 0}, "on_each_pair's_order": {"agree": 1, "disagree": 0}, "mean_difference": 0.055, "mean_absolute_difference_as_percent_of_the_mean_size": 6.4, "mean_absolute_difference_in_changes_between_members_as_percent_of_their_mean_size": 6.7}, "rev-vdW-DF2 against r²SCAN+rVV10": {"on_each_member's_sign": {"agree": 2, "disagree": 0}, "on_each_pair's_order": {"agree": 1, "disagree": 0}, "mean_difference": -0.03, "mean_absolute_difference_as_percent_of_the_mean_size": 3.5, "mean_absolute_difference_in_changes_between_members_as_percent_of_their_mean_size": 13.3}, "CCSD(T) on a cluster against r²SCAN+rVV10": {"on_each_member's_sign": {"agree": 2, "disagree": 0}, "on_each_pair's_order": {"agree": 1, "disagree": 0}, "mean_difference": 0.185, "mean_absolute_difference_as_percent_of_the_mean_size": 21.4, "mean_absolute_difference_in_changes_between_members_as_percent_of_their_mean_size": 11.1}, "RPBE against r²SCAN+rVV10": {"on_each_member's_sign": {"agree": 2, "disagree": 0}, "on_each_pair's_order": {"agree": 1, "disagree": 0}, "mean_difference": -0.1, "mean_absolute_difference_as_percent_of_the_mean_size": 17.3, "mean_absolute_difference_in_changes_between_members_as_percent_of_their_mean_size": 66.7}, "ωB97M-V on a cluster against r²SCAN+rVV10": {"on_each_member's_sign": {"agree": 2, "disagree": 0}, "on_each_pair's_order": {"agree": 1, "disagree": 0}, "mean_difference": 0.17, "mean_absolute_difference_as_percent_of_the_mean_size": 19.7, "mean_absolute_difference_in_changes_between_members_as_percent_of_their_mean_size": 8.9}}}, {"quantity": "the largest rise on the whole way from the reactants to the products, any desorption included, in eV", "methods_and_checks": ["Plane-wave PAW DFT on slabs in VASP 6.6.1, with no zero-point terms. A learned potential proposed the structures, r²SCAN+rVV10 converged them, and any other method is a single point on those. This sort of step missed our check against measurements. Against 4 measured apparent activation energies, of silanes with silica's OH and of water with Al–CH₃, with zero-point terms added, r²SCAN+rVV10 was off by 0.27 eV on average (31% of their mean size), and too low in 2. On the same structures the error was 0.26 eV (30%) in HSE06-D3(BJ), 0.28 eV (33%) in rev-vdW-DF2, 0.48 eV (56%) in RPBE. Of 5 differences over 0.3 eV between those cases, r²SCAN+rVV10 had the right sign in 3, and was off by 0.45 eV (55%) on average. One reference was measured in supercritical CO₂, and one is our slope through two measured rates. No barrier of a metal precursor, or on a nitride, was checked. As a rough test of energies, one molecule's ligand exchanges in r²SCAN+rVV10 released this share of a whole cycle's measured heat, which includes the film's condensation: 72% for Al₂O₃. These checks, and any counts of repeated searches, are from calculations in our DFT code, another code. On our DFT code's structures for 81 cases, VASP's barriers and energies differed from that code's by a mean 0.016 eV in r²SCAN+rVV10 (1.4% of their mean size), by 0.009 eV or less in HSE06-D3(BJ) and RPBE (under 1%), and by 0.031 eV in rev-vdW-DF2 (3%). In the 38 quickest of 64 cases that were repeated whole, r²SCAN+rVV10's values differed by a median 0.013 eV (1%). But three of those searches ended with another path or site, and had values up to fourfold, or 1.5 eV, apart. RPBE has no dispersion term, so can put a state that dispersion binds, as it does a large adsorbed molecule, far too high. The methods' agreement is therefore also counted without it. A value “on a cluster” is a hybrid's on the slab, corrected to the named method on a cluster that is cut from it, and so isn't independent of that hybrid's."], "members": [{"member": "0", "r²SCAN+rVV10": 0.64, "CCSD(T) on a cluster": 0.8, "HSE06-D3(BJ)": 0.68, "rev-vdW-DF2": 0.58, "RPBE": 0.58, "ωB97M-V on a cluster": 0.79}, {"member": "1", "r²SCAN+rVV10": 1.09, "CCSD(T) on a cluster": 1.3, "HSE06-D3(BJ)": 1.16, "rev-vdW-DF2": 1.09, "RPBE": 1.14, "ωB97M-V on a cluster": 1.28}], "agreement": {"margin": 0.03, "all methods but CCSD(T) on a cluster and RPBE and ωB97M-V on a cluster": {"on_each_member's_sign": {"agree": 2, "disagree": 0}, "on_each_pair's_order": {"agree": 1, "disagree": 0}}, "all methods": {"on_each_member's_sign": {"agree": 2, "disagree": 0}, "on_each_pair's_order": {"agree": 1, "disagree": 0}}, "HSE06-D3(BJ) against r²SCAN+rVV10": {"on_each_member's_sign": {"agree": 2, "disagree": 0}, "on_each_pair's_order": {"agree": 1, "disagree": 0}, "mean_difference": 0.055, "mean_absolute_difference_as_percent_of_the_mean_size": 6.4, "mean_absolute_difference_in_changes_between_members_as_percent_of_their_mean_size": 6.7}, "rev-vdW-DF2 against r²SCAN+rVV10": {"on_each_member's_sign": {"agree": 2, "disagree": 0}, "on_each_pair's_order": {"agree": 1, "disagree": 0}, "mean_difference": -0.03, "mean_absolute_difference_as_percent_of_the_mean_size": 3.5, "mean_absolute_difference_in_changes_between_members_as_percent_of_their_mean_size": 13.3}, "CCSD(T) on a cluster against r²SCAN+rVV10": {"on_each_member's_sign": {"agree": 2, "disagree": 0}, "on_each_pair's_order": {"agree": 1, "disagree": 0}, "mean_difference": 0.185, "mean_absolute_difference_as_percent_of_the_mean_size": 21.4, "mean_absolute_difference_in_changes_between_members_as_percent_of_their_mean_size": 11.1}, "RPBE against r²SCAN+rVV10": {"on_each_member's_sign": {"agree": 2, "disagree": 0}, "on_each_pair's_order": {"agree": 1, "disagree": 0}, "mean_difference": -0.005, "mean_absolute_difference_as_percent_of_the_mean_size": 6.4, "mean_absolute_difference_in_changes_between_members_as_percent_of_their_mean_size": 24.4}, "ωB97M-V on a cluster against r²SCAN+rVV10": {"on_each_member's_sign": {"agree": 2, "disagree": 0}, "on_each_pair's_order": {"agree": 1, "disagree": 0}, "mean_difference": 0.17, "mean_absolute_difference_as_percent_of_the_mean_size": 19.7, "mean_absolute_difference_in_changes_between_members_as_percent_of_their_mean_size": 8.9}}}, {"quantity": "the reaction energy, in eV", "methods_and_checks": ["Plane-wave PAW DFT on slabs in VASP 6.6.1, with no zero-point terms. A learned potential proposed the structures, r²SCAN+rVV10 converged them, and any other method is a single point on those. This sort of step missed our check against measurements. Against 4 measured apparent activation energies, of silanes with silica's OH and of water with Al–CH₃, with zero-point terms added, r²SCAN+rVV10 was off by 0.27 eV on average (31% of their mean size), and too low in 2. On the same structures the error was 0.26 eV (30%) in HSE06-D3(BJ), 0.28 eV (33%) in rev-vdW-DF2, 0.48 eV (56%) in RPBE. Of 5 differences over 0.3 eV between those cases, r²SCAN+rVV10 had the right sign in 3, and was off by 0.45 eV (55%) on average. One reference was measured in supercritical CO₂, and one is our slope through two measured rates. No barrier of a metal precursor, or on a nitride, was checked. As a rough test of energies, one molecule's ligand exchanges in r²SCAN+rVV10 released this share of a whole cycle's measured heat, which includes the film's condensation: 72% for Al₂O₃. These checks, and any counts of repeated searches, are from calculations in our DFT code, another code. On our DFT code's structures for 81 cases, VASP's barriers and energies differed from that code's by a mean 0.016 eV in r²SCAN+rVV10 (1.4% of their mean size), by 0.009 eV or less in HSE06-D3(BJ) and RPBE (under 1%), and by 0.031 eV in rev-vdW-DF2 (3%). In the 38 quickest of 64 cases that were repeated whole, r²SCAN+rVV10's values differed by a median 0.013 eV (1%). But three of those searches ended with another path or site, and had values up to fourfold, or 1.5 eV, apart. RPBE has no dispersion term, so can put a state that dispersion binds, as it does a large adsorbed molecule, far too high. The methods' agreement is therefore also counted without it. A value “on a cluster” is a hybrid's on the slab, corrected to the named method on a cluster that is cut from it, and so isn't independent of that hybrid's."], "members": [{"member": "0", "r²SCAN+rVV10": -1.8, "CCSD(T) on a cluster": -1.85, "HSE06-D3(BJ)": -1.74, "rev-vdW-DF2": -1.71, "RPBE": -1.15, "ωB97M-V on a cluster": -1.81}, {"member": "1", "r²SCAN+rVV10": 0.02, "CCSD(T) on a cluster": 0.04, "HSE06-D3(BJ)": 0.08, "rev-vdW-DF2": -0.01, "RPBE": -0.3, "ωB97M-V on a cluster": 0.08}], "agreement": {"margin": 0.03, "all methods but CCSD(T) on a cluster and RPBE and ωB97M-V on a cluster": {"on_each_member's_sign": {"agree": 1, "disagree": 0, "too_close_to_tell": 1}, "on_each_pair's_order": {"agree": 1, "disagree": 0}}, "all methods": {"on_each_member's_sign": {"agree": 1, "disagree": 1}, "on_each_pair's_order": {"agree": 1, "disagree": 0}}, "HSE06-D3(BJ) against r²SCAN+rVV10": {"on_each_member's_sign": {"agree": 1, "disagree": 0, "too_close_to_tell": 1}, "on_each_pair's_order": {"agree": 1, "disagree": 0}, "mean_difference": 0.06, "mean_absolute_difference_as_percent_of_the_mean_size": 6.6, "mean_absolute_difference_in_changes_between_members_as_percent_of_their_mean_size": 0.0}, "rev-vdW-DF2 against r²SCAN+rVV10": {"on_each_member's_sign": {"agree": 1, "disagree": 0, "too_close_to_tell": 1}, "on_each_pair's_order": {"agree": 1, "disagree": 0}, "mean_difference": 0.03, "mean_absolute_difference_as_percent_of_the_mean_size": 6.6, "mean_absolute_difference_in_changes_between_members_as_percent_of_their_mean_size": 6.6}, "CCSD(T) on a cluster against r²SCAN+rVV10": {"on_each_member's_sign": {"agree": 1, "disagree": 0, "too_close_to_tell": 1}, "on_each_pair's_order": {"agree": 1, "disagree": 0}, "mean_difference": -0.015, "mean_absolute_difference_as_percent_of_the_mean_size": 3.8, "mean_absolute_difference_in_changes_between_members_as_percent_of_their_mean_size": 3.8}, "RPBE against r²SCAN+rVV10": {"on_each_member's_sign": {"agree": 1, "disagree": 0, "too_close_to_tell": 1}, "on_each_pair's_order": {"agree": 1, "disagree": 0}, "mean_difference": 0.165, "mean_absolute_difference_as_percent_of_the_mean_size": 53.3, "mean_absolute_difference_in_changes_between_members_as_percent_of_their_mean_size": 53.3}, "ωB97M-V on a cluster against r²SCAN+rVV10": {"on_each_member's_sign": {"agree": 1, "disagree": 0, "too_close_to_tell": 1}, "on_each_pair's_order": {"agree": 1, "disagree": 0}, "mean_difference": 0.025, "mean_absolute_difference_as_percent_of_the_mean_size": 3.8, "mean_absolute_difference_in_changes_between_members_as_percent_of_their_mean_size": 3.8}}}]}